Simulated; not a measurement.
{"formula": "ScHf2Zn9", "space_group": "R-3m", "property": "magnetic moments under pressure", "method": {"name": "r²SCAN, from cells of slightly less and more volume with the shape and atoms relaxed, at 0 K", "program": "dft", "known_error": "In our tests of r²SCAN on three strongly magnetic metals, the net moment's fall with pressure was within 12% of the measured one in two of them, but three times too small in YFe₂, and in 29 crystals whose d ln m/d ln V was 1 or more, another meta-GGA found no magnetic order in half, and typically differed by a factor of two in the rest."}, "notes": ["The values leave out spin–orbit coupling.", "The remaining notes are on the crystal's structure and ground state.", "r²SCAN can give a metal moments that are too large, or that the real one lacks, and can choose the wrong order."], "structure": {"cell": {"a": 5.163, "c": 24.655}, "sites": [["Sc", "3a", 0, 0, 0], ["Hf", "6c", 0, 0, 0.1437], ["Zn", "3b", 0, 0, 0.5], ["Zn", "6c", 0, 0, 0.3349], ["Zn", "18h", 0.1632, 0.8368, 0.2488]], "relaxed_in": "r²SCAN", "starting_structure": "a calculated one from the Alexandria database"}, "values": {"log_moment_slope_with_log_volume": 0.19, "hydrostatic_bulk_modulus_GPa": 110}, "ground_state": {"method": "r²SCAN", "program": "dft", "energy_above_hull_meV_per_atom": 3, "magnetic_order": "ferromagnetic"}, "notes_on_the_results": {"notes": ["With 2% less and more volume (steps of 0.02 in ln V), and the shape and atoms relaxed, in the same magnetic order, the pressure changes by +2.29 and −2.09 GPa, which is a bulk modulus of 110 GPa. Each 1% of volume changes a by 0.34% and c by 0.33%.", "The integral of the spin density's size, which is 0.17 μB per atom, changes by −0.37% when squeezed and by +0.40% when stretched, so d ln m/d ln V is 0.19. The net moment changes by −0.002 and +0.002 μB per formula unit."]}, "run_times": {"this_property": ["r²SCAN relaxation in a fixed cell, 7 runs (12 atoms, 500 k-points, spin-polarised): from 14 s to 41 s (both of those: 2 steps) on 16 vCPUs, summing to 3.2 min."]}}